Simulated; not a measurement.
{"formula": "Rb2PbZnI6", "space_group": "R3", "property": "orbital make-up of the electronic states", "method": {"name": "r²SCAN+rVV10, with Löwdin's projections of the states", "program": "our DFT code", "known_error": "In our tests on 61 crystals, our DFT code and VASP agreed within 0.05 eV on a centre and 1 point on a share nine times in ten, but another choice of orbitals often changes a share by 10 to 60% of itself, and typically moves a centre by 0.1 eV, or by 0.3 for an early metal's d and 0.7 for a metal's p."}, "notes": ["Our DFT code projects the states on free atoms' orbitals, made orthogonal by Löwdin's method, and our own script averages over energy, so counts and shares are approximate.", "A shell's centre is the mean energy of the middle 80% of its filled states, over all its element's atoms, and its marks are the means around their 10% and 90% points. Its count includes its share of the bonds, so a formally empty shell has one too.", "In our tests against measurement (in arXiv:1505.05245 and arXiv:2007.11150), r²SCAN put the d states of Zn and Cd 1.6 to 3.2 eV too high.", "Energies are from the valence-band top, and states are counted down to −17 eV. A shell may have gaps between its marks, so its centre is a mean and needn't be a level. Weight in a distant band can pull a mark far out, and the centre too.", "The shares of the highest filled and the lowest empty state are means over any states that are degenerate with them. Those within 0.3 eV can differ, since a flatter band nearby can outweigh that state.", "These states are calculated without spin–orbit coupling, which would split I 5p, Pb 6p and Rb 4p.", "The remaining notes are on the crystal's structure and ground state.", "Without spin–orbit coupling, the gap in r²SCAN+rVV10 of a halide of Tl or Pb is typically about 10% too narrow.", "With spin–orbit coupling a gap in r²SCAN+rVV10 is usually too narrow, so it needn't be nearer the real one than the gap without."], "caution": "Some of these results are doubtful; see the notes after them.", "values": {"filled_shells": {"Rb 4p": {"electrons_per_atom": 6.0, "centre_eV": -10.18, "lower_mark_eV": -10.2, "upper_mark_eV": -10.1}, "Pb 6s": {"electrons_per_atom": 2.0, "centre_eV": -6.65, "lower_mark_eV": -9.0, "upper_mark_eV": -1.1}, "Pb 6p": {"electrons_per_atom": 1.7, "centre_eV": null, "lower_mark_eV": null, "upper_mark_eV": -0.8}, "Zn 3d": {"electrons_per_atom": 10.0, "centre_eV": -6.71, "lower_mark_eV": -6.8, "upper_mark_eV": -6.7}, "I 5p": {"electrons_per_atom": 5.5, "centre_eV": -1.37, "lower_mark_eV": -3.0, "upper_mark_eV": -0.4}}, "shares_within_0.3_eV_of_the_valence_band_top_percent": {"I 5p": 82, "Pb 6s": 11, "Pb 6p": 5, "the rest": 2}, "shares_within_0.3_eV_of_the_conduction_band_bottom_percent": {"Pb 6p": 28, "I 5p": 23, "Pb 6s": 1, "the rest": 49}, "shares_of_the_highest_filled_state_percent": {"I 5p": 81, "Pb 6s": 13, "Pb 6p": 5, "the rest": 1}, "shares_of_the_lowest_empty_state_percent": {"Pb 6p": 29, "I 5p": 22, "Pb 6s": 1, "the rest": 49}}, "structure": {"cell": {"a": 8.474, "c": 21.823}, "sites": [["Rb", "3a", 0, 0, 0], ["Rb", "3a", 0, 0, 0.4858], ["Pb", "3a", 0, 0, 0.7272], ["Zn", "3a", 0, 0, 0.2674], ["I", "9b", -0.0123, 0.5735, 0.4614], ["I", "9b", 0.0041, 0.4204, 0.9511]], "relaxed_in": "r²SCAN+rVV10", "starting_structure": "a calculated one from the Alexandria database"}, "ground_state": {"method": "r²SCAN+rVV10", "program": "our DFT code", "energy_above_hull_meV_per_atom": 94, "magnetic_order": "none"}, "notes_on_the_results": {"notes": ["Part of Pb 6p lies far down, among the s bands, which pull its lower mark down to −11.1 eV, and can pull its centre too, which comes out at −2.95 eV, so neither is given as a value.", "The highest energy at which Rb 4p holds most of the states is −10.07 eV, and the next band begins 2.80 eV above that.", "The rest of the states lies in shells that aren't named, such as most elements' outer s, or in no orbital, as between the atoms. At the conduction-band bottom it is so large that the named shells are a poor description. Most metals' empty p shells aren't projected on, so their neighbours' counts and shares take in part of that weight.", "The remaining notes are on the crystal's structure and ground state.", "The crystal's relaxation moved far from the starting structure."]}, "run_times": {"this_property": ["Our DFT code, r²SCAN+rVV10 single point with density of states (10 atoms, 4×4×4 k-mesh, 8×8×8 k-mesh for the density of states): 53 s on 16 vCPUs (Intel Xeon)."]}}